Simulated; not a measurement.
{"formula": "Fe5Rh2Pd2", "space_group": "C2/m", "property": "band gap", "method": {"name": "HSE06, without phonons or spin–orbit coupling", "program": "dft", "known_error": "In our tests HSE06 closed several narrow gaps, of up to 0.3 eV, and an optical one of 0.75 eV. A zero can also be false where the real crystal has a lower symmetry."}, "notes": ["The remaining notes are on the crystal's structure and ground state.", "r²SCAN puts the magnetic metals Cr, Fe and Co too low in energy beside many of their compounds, so one that has been made can seem unstable, most of all where that element is among its competing phases.", "r²SCAN can give a metal moments that are too large, or that the real one lacks, and can choose the wrong order."], "caution": "The crystal's structure or ground state is in some doubt; see the notes after the results.", "values": {"band_gap_eV": 0.0}, "structure": {"cell": {"a": 22.688, "b": 4.056, "c": 2.647, "beta": 98.5}, "sites": [["Fe", "2a", 0, 0, 0], ["Fe", "4i", 0.222, 0, 1.1242], ["Fe", "4i", 0.4482, 0, 0.6082], ["Rh", "4i", 0.3273, 0, 0.5781], ["Pd", "4i", 0.1069, 0, 0.8351]], "relaxed_in": "r²SCAN", "starting_structure": "a calculated one from the Alexandria database"}, "ground_state": {"method": "r²SCAN", "program": "dft", "energy_above_hull_meV_per_atom": 136, "band_gap_eV": 0.0, "magnetic_order": "ferromagnetic"}, "notes_on_the_results": {"notes": ["Neither spin has a gap at the Fermi level in HSE06.", "The remaining notes are on the crystal's structure and ground state.", "The ground state leaves out spin–orbit coupling, which is strong on Rh, and can change or remove the moments, and with them the order and any gap."]}, "run_times": {"this_property": ["HSE06 single point with band energies (9 atoms, 128 k-points, bands at 12 k-points, spin-polarised): 49 s on 16 vCPUs (AMD EPYC).", "HSE06 single point (9 atoms, 128 k-points, spin-polarised): 53 s on 16 vCPUs (AMD EPYC).", "Together these used 27 vCPU-minutes."]}}